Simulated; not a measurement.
{"formula": "MoMn5", "space_group": "F-43m", "property": "a calculation that gave no result", "of": {"calculation": "magnetocrystalline anisotropy", "settings": {"functional": "r2SCAN", "self-consistent": false}}, "method": {"name": "magnetocrystalline anisotropy, for the crystal as relaxed in r²SCAN", "program": "dft"}, "notes": ["The remaining notes are on the crystal's structure and ground state.", "r²SCAN can give a metal moments that are too large, or that the real one lacks, and can choose the wrong order.", "r²SCAN's large moments on Mn made several metals' volumes over 5% too large in our tests."], "caution": "The crystal's structure or ground state is in some doubt; see the notes after the results.", "structure": {"cell": {"a": 6.781}, "sites": [["Mo", "4a", 0, 0, 0], ["Mn", "4c", 0.25, 0.25, 0.25], ["Mn", "16e", 0.6232, 0.6232, 0.6232]], "relaxed_in": "r²SCAN", "starting_structure": "a calculated one from the Alexandria database"}, "ground_state": {"method": "r²SCAN", "program": "dft", "energy_above_hull_meV_per_atom": 145, "magnetic_order": "antiferromagnetic"}, "notes_on_the_results": {"notes": ["The anisotropy is not settled, since the spins' response to spin–orbit coupling comes out unstable. An unstable response may be the method's fault, or the calculated collinear order may be no minimum.", "The remaining notes are on the crystal's structure and ground state.", "In its magnetic order, a distortion strains the crystal by up to 1.2% and shifts atoms by up to 0.04 Å, which is averaged out in the structure that is given."]}, "run_times": {"this_calculation": ["r²SCAN single point with force-theorem magnetic anisotropy, stopped by an error, 3 runs (12 atoms, 256 k-points, spin-polarised): 50 to 73 s each on 16 vCPUs (AMD EPYC), summing to 3.0 min."]}}